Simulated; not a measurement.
{"formula": "Ag4Au", "space_group": "C2/m", "property": "optical response and colour of a metal", "method": {"name": "r²SCAN", "program": "dft", "known_error": "In our tests on 21 metals, its reflectance near 633 nm missed the measured one by 4 percentage points in the median, but by 19 to 28 in copper, TiN and AuAl₂, and in an earlier test by 38 in VN."}, "notes": ["The spectrum is that of independent particles, without local fields or spin–orbit coupling. The free electrons' damping isn't calculated, but taken as 0.1 eV. The transitions between bands are smeared by 0.1 eV, and their lifetimes, which would smooth peaks and dips, are left out.", "A reflectance is a flat surface's at normal incidence, and the colour is that of its mirror reflection in daylight. They and ε are means over polarisations. The film is free-standing and has that mean ε, and the sunlight is AM1.5G. The sphere is far smaller than the wavelength, and a value for a range is a mean over photon energy.", "r²SCAN puts the filled d bands of Ag and Au too high, so any transitions from them begin too low, in a true metal by some tenths of an eV.", "The lowest plasmon is taken as the first energy at which ε₁ rises through zero with an ε₂ under 2, or under 5 if that zero is sharp.", "The remaining notes are on the crystal's structure and ground state.", "Another structure of this formula, one from Alexandria in space group I4/m, lies 5 meV per atom below the crystal."], "structure": {"cell": {"a": 9.638, "b": 2.906, "c": 7.099, "beta": 119.4}, "sites": [["Ag", "4i", 0.2006, 0, 0.7984], ["Ag", "4i", 0.4011, 0, 0.6008], ["Au", "2a", 0, 0, 0]], "relaxed_in": "r²SCAN", "starting_structure": "a calculated one from the Alexandria database"}, "values": {"unscreened_plasma_energy_of_free_electrons_eV": 8.35, "least_unscreened_plasma_energy_over_polarisations_eV": 7.98, "polarisation_of_plasmon_and_onset": "none, as they are those of the mean ε", "lowest_plasmon_eV": null, "interband_onset_eV": null, "reflectance_percent": {"450 nm": 79, "550 nm": 94, "633 nm": 95, "650 nm": 95}, "permittivity_at_633_nm": {"ε1": -17, "ε2": 1.9}, "interband_ε2": {"0.5 eV": 76, "0.75 eV": 20, "1 eV": 7.3, "1.25 eV": 3.6, "1.5 eV": 2.0, "2 eV": 0.89, "3 eV": 2.0, "5 eV": 4.2}, "plasmonic_quality_−ε1/ε2_at_633_nm": 9.0, "colour_CIELAB": {"L*": 97, "a*": -5, "b*": 13, "C*": 14}, "sunlight_absorbed_by_an_opaque_piece_percent": 11, "daylight_through_a_10_nm_film_percent": 60, "width_of_hyperbolic_range_eV": 0.0, "absorption_of_a_small_sphere_in_water_um2_per_um3": {"400 to 700 nm": 50, "700 to 1350 nm": 0.6}, "mean_interband_ε2_from_800_to_2500_nm": 16}, "ground_state": {"method": "r²SCAN", "program": "dft", "energy_above_hull_meV_per_atom": 8, "magnetic_order": "none"}, "notes_on_the_results": {"notes": ["The free electrons' plasma energy is 8.35 eV (8.8 along b, 8.3 along a and 8.0 perpendicular to the ab plane). The mean ε₁ first rises through zero at 3.21 eV, but with an ε₂ of 3.7 that is too damped to count as a plasmon. With such a loss a zero counts only if its width is under a fifth of its energy, and this one's width is 2.32 eV. The mean ε has no plasmon up to 22 eV.", "Up to 8 eV, the mean ε₂ of the transitions between bands has a local peak of 5.8 at 3.8 eV. It is already over 1 at 0.3 eV, the lowest energy that is looked at, so no onset is given. But it falls under 1 higher up. Counting only energies below 5 eV, it stays there longest from 1.92 eV, and that stretch ends at 2.81 eV.", "At 633 nm, depending on the polarisation, the reflectance runs from 94 to 96%, a contrast of 2 points.", "Between 0.5 and 5 eV, a small sphere of it in water absorbs with its most prominent peak at 2.77 eV, where its cross-section for each volume is 237 μm² per μm³ and ε is −3.4 + 1.2i for the polarisation that absorbs most. The sphere's plasmon needs ε₁ near −3.5 and a small ε₂.", "From 3.53 eV to 3.80 eV, ε₁ is negative for one polarisation and positive for another, and that is the widest of several such stretches. But to count as hyperbolic it has to be larger in size than ε₂ in both, and no such range is 0.05 eV wide. Within that stretch it comes nearest at 3.67 eV, where ε is −0.61 + 5.8i along b and 0.58 + 5.7i at 11° from c."]}, "run_times": {"this_property": ["r²SCAN single point with independent-particle optics (5 atoms, 735 k-points, 27 empty bands, k·p interpolation between the k-points): 54 min on 4 vCPUs (AMD EPYC)."]}}